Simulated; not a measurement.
{"formula": "Na6Si3OS8", "space_group": "P2_1/c", "property": "relaxed structure and ground state", "method": {"name": "r²SCAN", "program": "ABINIT 10.8.3", "in_general": "The crystal is relaxed with density functional theory in ABINIT, a plane-wave PAW code, using r²SCAN, a meta-GGA functional, with spin. DFT starts from a learned potential's guess (PET-MAD or PET-OMat) where that lies near the starting structure, and from the starting structure too where the guess goes far. A few collinear magnetic orders are tried wherever a moment survives, and the relaxation keeps the starting symmetry unless such an order lowers it. All this is at 0 K, for perfectly ordered crystals, without zero-point energy, spin–orbit coupling, a Hubbard U or long-range dispersion forces. ABINIT's PAW files are the JTH set, which was made with PBE.", "caveats": ["With this program's PAW files, the formation energies of some oxides, nitrides and fluorides lay 0.04 to 0.07 eV per atom from another program's in tests."]}, "structure": {"cell": {"a": 6.807, "b": 14.33, "c": 17.518, "beta": 112.18}, "sites": [["Na", "4e", 0.0096, 0.0747, 0.0885], ["Na", "4e", 0.0724, 0.6514, 0.8634], ["Na", "4e", 0.1027, 0.1867, 0.3251], ["Na", "4e", 0.2755, 0.0621, 0.5283], ["Na", "4e", 0.3473, 0.501, 0.2916], ["Na", "4e", 0.459, 0.1722, 0.9873], ["Si", "4e", 0.1912, 0.6458, 0.6504], ["Si", "4e", 0.3037, 0.6437, 0.1245], ["Si", "4e", 0.4894, 0.2327, 0.1758], ["O", "4e", 0.1888, 0.7425, 0.1293], ["S", "4e", 0.0861, 0.5391, 0.1226], ["S", "4e", 0.1025, 0.1159, 0.8441], ["S", "4e", 0.2106, 0.247, 0.0729], ["S", "4e", 0.2462, 0.6763, 0.3415], ["S", "4e", 0.2873, 0.5618, 0.574], ["S", "4e", 0.4133, 0.1415, 0.2607], ["S", "4e", 0.4175, 0.6359, 0.0303], ["S", "4e", 0.4347, 0.6285, 0.7745]], "relaxed_in": "r²SCAN", "starting_structure": "a measured one from the Crystallography Open Database", "before_relaxation": {"space_group": "P2_1/c", "cell": {"a": 6.801, "b": 14.341, "c": 17.514, "beta": 112.29}, "sites": [["Na", "4e", 0.0116, 0.0765, 0.0881], ["Na", "4e", 0.0699, 0.6512, 0.8616], ["Na", "4e", 0.1075, 0.186, 0.327], ["Na", "4e", 0.2742, 0.0625, 0.5278], ["Na", "4e", 0.3455, 0.5009, 0.2918], ["Na", "4e", 0.4573, 0.1704, 0.9873], ["Si", "4e", 0.1939, 0.6462, 0.6509], ["Si", "4e", 0.3045, 0.6436, 0.1243], ["Si", "4e", 0.4916, 0.2331, 0.1772], ["O", "4e", 0.186, 0.7423, 0.1277], ["S", "4e", 0.0889, 0.539, 0.1229], ["S", "4e", 0.0972, 0.1156, 0.8424], ["S", "4e", 0.2138, 0.2475, 0.0738], ["S", "4e", 0.2456, 0.6774, 0.3407], ["S", "4e", 0.2883, 0.5613, 0.5746], ["S", "4e", 0.4139, 0.1415, 0.2609], ["S", "4e", 0.4199, 0.6358, 0.0308], ["S", "4e", 0.4365, 0.6293, 0.7738]]}}, "values": {"volume_Å3_per_atom": 21.98, "density_g_per_cm3": 2.08, "formation_energy_eV_per_atom": -1.382, "band_gap_eV": 4.07, "least_direct_gap_eV": 4.16, "magnetic_order": "none"}, "measured": ["The calculation began from the structure of COD 7044187 (Wu et al., Dalton Trans., 2017, doi:10.1039/C7DT03125D)."], "notes_on_the_results": {"notes": ["Relaxed Na₆Si₃OS₈: space group P2_1/c, 72 atoms in the primitive cell, 21.98 Å³ per atom, 2.08 g/cm³", "Neighbours: Na1 has 6 S at 2.80 to 3.36 Å [NaS₆ octahedron, uneven bonds, angles 65 to 103°]. Na2 has 6 S (4 at 2.83 to 2.99 and 2 at 3.39 to 3.41 Å) [1 more S at 4.03 Å]. Na3 has 1 O at 2.53 Å, 5 S (4 at 2.80 to 2.99 and 1 at 3.37 Å) and 2 Si at 3.26 and 3.27 Å. Na4 has 6 S (5 at 2.85 to 2.99 and 1 at 3.40 Å) and 1 Si at 3.37 Å [NaS₆ octahedron, uneven bonds, angles 64 to 102°]. Na5 has 6 S at 2.75 to 2.94 Å [NaS₆ octahedron, angles 73 to 105°]. Na6 has 5 S at 2.84 to 2.93 Å [NaS₅ square pyramid]. Si1 and Si2 have 1 O at 1.64 Å and 3 S at 2.07 to 2.20 Å [SiOS₃ tetrahedron, angles 104 to 117°]. Si3 has 4 S at 2.08 to 2.18 Å [SiS₄ tetrahedron, angles 105 to 118°]. O has 2 Si at 1.64 Å (153° apart) and 1 Na at 2.53 Å. S1 and S4 have 1 Si at 2.10 Å and 5 Na at 2.80 to 2.99 Å. S2 has 1 Si at 2.08 Å and 5 Na at 2.75 to 3.41 Å. S3 and S5 have 1 Si at 2.08 Å and 4 Na at 2.80 to 2.95 Å. S6 has 2 Si at 2.18 and 2.20 Å (105° apart) and 3 Na (1 at 2.82, 1 at 2.94 and 1 at 3.36 Å). S7 has 1 Si at 2.07 Å and 5 Na (4 at 2.86 to 2.99 and 1 at 3.37 Å). S8 has 2 Si at 2.16 and 2.19 Å (106° apart) and 3 Na (1 at 2.88, 1 at 3.39 and 1 at 3.40 Å). The shortest Si–Si distance is 3.19 Å and Na–Na 3.58 Å.", "Formation energy: −1.382 eV per atom, from bcc Na (space group Im-3m), Si (space group Fd-3m), O₂ molecules and orthorhombic S₈ (space group Fddd).", "Magnetism: no moments survive from a start with parallel spins.", "Band gap (r²SCAN): 4.07 eV, indirect, from the zone-boundary point k = (0.5, 0, 0) to Γ. The least direct gap is 4.16 eV, at Γ. Here k is in the reciprocal axes of the conventional cell."]}, "run_times": {"this_calculation": ["The learned potential PET-MAD, first guess at the structure, which DFT may not use (72 atoms): 26 s on 4 vCPUs (AMD EPYC).", "ABINIT, r²SCAN single point, 2 runs (72 atoms): 48 min (4 k-points, spin-polarised, light settings) and 53 min (16 k-points) on 16 vCPUs (AMD EPYC).", "The learned potential PET-OMat, finite-difference Hessian to precondition DFT's relaxation (72 atoms): 35 s on 4 vCPUs (AMD EPYC).", "ABINIT, r²SCAN relaxation (72 atoms, 4 k-points, 3 steps): 96 min on 16 vCPUs (AMD EPYC).", "ABINIT, r²SCAN single point with band energies (72 atoms, 8 k-points, bands at 77 k-points): 8.0 h on 16 vCPUs (AMD EPYC).", "Together these used 181 vCPU-hours."]}}